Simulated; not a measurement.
{"formula": "BaTb2O4", "space_group": "Pnma", "property": "phonon spectrum", "method": {"name": "harmonic phonons by finite displacements in r²SCAN", "program": "Our DFT code for the forces and phonopy 4.13 for the interpolation, with our own scripts for the force constants and sums", "known_error": "In our tests of r²SCAN on insulators without moments, the highest optical frequency at Γ, without any longitudinal shift, was typically 1.3% from the measured one (91 crystals) and the entropy at 298 K 1.2% (62), with nine in ten within about 6 and 4%, but one soft polar mode was 30% too low."}, "notes": ["The force constants are from frozen waves at 8 distinct wavevectors, on a superlattice that is at least 6 Å across.", "The LO–TO splitting is from Born charges and ε∞ found by perturbation theory in our DFT code with r²SCAN.", "The optical frequencies at Γ are without the shift of the longitudinal modes.", "On a superlattice under 10 Å across the displacements may be off by 5% or more, since it has few of the long waves on which they rest.", "The sums over the modes are given whether or not the crystal survives to each temperature, and leave out anharmonicity and thermal expansion.", "The sums also lack the part of the 4f electrons that are held in the core.", "An instability between the calculated wavevectors could be missed, as could a weak one to a uniform strain.", "The Debye temperature is that of a Debye spectrum with the same mean frequency, and can lie far from the usual one, which rests on the sound waves.", "The dispersion's lines are in the reciprocal axes of the conventional cell, and run from Γ up to the wave that doubles the primitive cell. A point with * is interpolated, which is least sure for the lowest branches, and can make a real mode imaginary. At ζ = 0 the longitudinal modes have their shift for that direction. On a superlattice under 10 Å across, a low mode with * can be off by half or more, as one was in our test of HfVGe.", "Wavevectors q are in the reciprocal axes of the conventional cell.", "Our tests of these vibrations against measurement had no crystal with a partly filled 4f shell in the core.", "The remaining notes are on the crystal's structure and ground state.", "Tb is calculated as trivalent, with its 4f electrons held in the core, so their moment and levels are left out. Its PAW file is pslibrary's, regenerated with an added f projector that was set by agreement with VASP.", "Tb's filled 4f level can really lie above the anions' bands, and narrow the gap greatly.", "The gap in r²SCAN is usually too narrow, unless a real 4f level lies inside it."], "caution": "The crystal's structure or ground state is in some doubt; see the notes after the results.", "structure": {"cell": {"a": 10.44, "b": 3.476, "c": 12.169}, "sites": [["Ba", "4c", 0.2473, 0.25, 0.1487], ["Tb", "4c", 0.0749, 0.25, 0.3889], ["Tb", "4c", 0.0775, 0.25, 0.8904], ["O", "4c", 0.0706, 0.25, 0.5747], ["O", "4c", 0.29, 0.25, 0.8391], ["O", "4c", 0.3831, 0.25, 0.5183], ["O", "4c", 0.482, 0.25, 0.2827]], "relaxed_in": "r²SCAN", "starting_structure": "a calculated one from the Materials Project"}, "values": {"has_imaginary_modes": false, "highest_frequency_cm-1": 579, "optical_frequencies_at_gamma_cm-1": [50, 61, 66, 66, 66, 67, 68, 73, 75, 75, 78, 83, 86, 90, 90, 94, 97, 100, 100, 111, 119, 123, 127, 139, 143, 153, 158, 166, 167, 169, 172, 182, 186, 203, 204, 224, 230, 240, 243, 256, 257, 265, 267, 272, 273, 278, 281, 290, 304, 311, 315, 317, 323, 327, 337, 339, 351, 354, 366, 368, 372, 374, 383, 385, 386, 386, 402, 415, 418, 423, 452, 460, 469, 473, 532, 534, 539, 566, 570, 573, 576], "highest_longitudinal_frequency_at_gamma_cm-1": 579, "frequencies_at_zone_boundary_cm-1": {"q = (0, 0, 1/2)": [35, 35, 37, 37, 61, 61, 67, 67, 70, 70, 75, 75, 80, 80, 83, 83, 84, 84, 90, 90, 98, 98, 117, 117, 128, 128, 140, 140, 158, 158, 165, 165, 174, 174, 184, 184, 202, 202, 233, 233, 252, 252, 254, 254, 266, 266, 273, 273, 288, 288, 304, 304, 314, 314, 324, 324, 338, 338, 347, 347, 366, 366, 371, 371, 385, 385, 385, 385, 407, 407, 421, 421, 456, 456, 470, 470, 530, 530, 541, 541, 569, 569, 577, 577], "q = (1/2, 0, 0)": [40, 40, 43, 43, 57, 57, 67, 67, 72, 72, 75, 75, 77, 77, 84, 84, 86, 86, 97, 97, 97, 97, 118, 118, 122, 122, 137, 137, 151, 151, 169, 169, 172, 172, 189, 189, 200, 200, 223, 223, 249, 249, 259, 259, 267, 267, 271, 271, 293, 293, 311, 311, 314, 314, 324, 324, 338, 338, 360, 360, 367, 367, 383, 383, 384, 384, 385, 385, 386, 386, 416, 416, 454, 454, 471, 471, 532, 532, 541, 541, 568, 568, 576, 576], "q = (1/2, 0, 1/2)": [50, 50, 50, 50, 52, 52, 56, 56, 67, 67, 74, 74, 89, 89, 91, 91, 96, 96, 97, 97, 101, 101, 108, 108, 118, 118, 118, 118, 159, 159, 167, 167, 174, 174, 189, 189, 209, 209, 219, 219, 257, 257, 257, 257, 264, 264, 274, 274, 296, 296, 311, 311, 313, 313, 313, 313, 338, 338, 366, 366, 368, 368, 382, 382, 385, 385, 385, 385, 390, 390, 413, 413, 454, 454, 471, 471, 531, 531, 541, 541, 569, 569, 576, 576], "q = (0, 1/2, 1/2)": [74, 74, 78, 78, 83, 83, 85, 85, 110, 110, 113, 113, 118, 118, 120, 120, 121, 121, 131, 131, 136, 136, 140, 140, 150, 150, 162, 162, 189, 189, 190, 190, 204, 204, 204, 204, 210, 210, 217, 217, 235, 235, 243, 243, 284, 284, 290, 290, 306, 306, 317, 317, 324, 324, 333, 333, 351, 351, 363, 363, 369, 369, 379, 379, 391, 391, 397, 397, 398, 398, 412, 412, 426, 426, 426, 426, 509, 509, 513, 513, 518, 518, 530, 530], "q = (0, 1/2, 0)": [76, 76, 77, 77, 83, 83, 85, 85, 108, 108, 109, 109, 118, 118, 124, 124, 126, 126, 126, 126, 137, 137, 143, 143, 151, 151, 159, 159, 186, 186, 193, 193, 202, 202, 207, 207, 212, 212, 218, 218, 232, 232, 244, 244, 286, 286, 287, 287, 309, 309, 319, 319, 322, 322, 332, 332, 346, 346, 362, 362, 370, 370, 382, 382, 384, 384, 394, 394, 409, 409, 415, 415, 425, 425, 426, 426, 510, 510, 511, 511, 524, 524, 524, 524], "q = (1/2, 1/2, 1/2)": [76, 76, 76, 76, 82, 82, 82, 82, 112, 112, 112, 112, 120, 120, 120, 120, 127, 127, 127, 127, 139, 139, 139, 139, 155, 155, 155, 155, 189, 189, 189, 189, 206, 206, 206, 206, 214, 214, 214, 214, 238, 238, 238, 238, 296, 296, 296, 296, 306, 306, 306, 306, 323, 323, 323, 323, 360, 360, 360, 360, 373, 373, 373, 373, 391, 391, 391, 391, 413, 413, 413, 413, 422, 422, 422, 422, 508, 508, 508, 508, 526, 526, 526, 526], "q = (1/2, 1/2, 0)": [78, 78, 78, 78, 82, 82, 82, 82, 107, 107, 107, 107, 120, 120, 120, 120, 131, 131, 131, 131, 141, 141, 141, 141, 152, 152, 152, 152, 188, 188, 188, 188, 206, 206, 206, 206, 216, 216, 216, 216, 238, 238, 238, 238, 297, 297, 297, 297, 304, 304, 304, 304, 324, 324, 324, 324, 357, 357, 357, 357, 380, 380, 380, 380, 386, 386, 386, 386, 414, 414, 414, 414, 422, 422, 422, 422, 510, 510, 510, 510, 525, 525, 525, 525]}, "dispersion_cm-1": {"(ζ, 0, 0)": {"ζ = 0": [0, 0, 0, 50, 61, 66, 67, 67, 67, 68, 73, 75, 77, 78, 83, 86, 90, 90, 94, 97, 100, 101, 111, 120, 123, 127, 139, 153, 154, 158, 166, 167, 169, 173, 182, 185, 203, 204, 230, 230, 242, 243, 256, 257, 265, 267, 273, 278, 281, 290, 304, 311, 315, 317, 323, 327, 337, 339, 351, 354, 366, 368, 372, 374, 383, 385, 386, 386, 392, 402, 418, 423, 450, 460, 469, 473, 530, 534, 539, 542, 567, 570, 573, 576], "ζ = 1/4*": [21, 22, 39, 51, 58, 60, 61, 66, 69, 70, 71, 76, 77, 78, 85, 86, 89, 92, 95, 98, 100, 104, 110, 110, 125, 132, 135, 138, 158, 158, 165, 167, 171, 172, 186, 187, 198, 212, 213, 231, 245, 253, 255, 257, 265, 267, 272, 276, 288, 292, 308, 310, 314, 315, 324, 325, 337, 339, 355, 362, 366, 367, 368, 379, 384, 384, 386, 386, 389, 399, 417, 419, 451, 458, 470, 472, 530, 533, 540, 542, 567, 569, 574, 576], "ζ = 1/2": [40, 40, 43, 43, 57, 57, 67, 67, 72, 72, 75, 75, 77, 77, 84, 84, 86, 86, 97, 97, 97, 97, 118, 118, 122, 122, 137, 137, 151, 151, 169, 169, 172, 172, 189, 189, 200, 200, 223, 223, 249, 249, 259, 259, 267, 267, 271, 271, 293, 293, 311, 311, 314, 314, 324, 324, 338, 338, 360, 360, 367, 367, 383, 383, 384, 384, 385, 385, 386, 386, 416, 416, 454, 454, 471, 471, 532, 532, 541, 541, 568, 568, 576, 576]}, "(0, ζ, 0)": {"ζ = 0": [0, 0, 0, 50, 61, 66, 67, 67, 67, 68, 73, 75, 75, 78, 83, 86, 90, 90, 94, 97, 100, 101, 111, 119, 123, 127, 139, 143, 153, 158, 166, 167, 169, 173, 182, 185, 203, 204, 224, 230, 240, 256, 257, 265, 267, 272, 273, 278, 281, 290, 304, 311, 315, 317, 323, 327, 337, 339, 351, 354, 366, 368, 372, 374, 377, 385, 386, 386, 402, 415, 418, 423, 452, 460, 469, 473, 532, 534, 537, 539, 566, 570, 573, 576], "ζ = 1/4*": [56, 58, 71, 73, 76, 84, 87, 90, 90, 91, 99, 104, 108, 111, 115, 116, 117, 121, 122, 126, 131, 137, 138, 141, 149, 150, 154, 155, 158, 161, 168, 168, 170, 176, 177, 183, 196, 202, 219, 223, 243, 252, 262, 264, 274, 275, 300, 304, 319, 322, 325, 327, 332, 336, 339, 339, 348, 348, 348, 353, 360, 363, 369, 371, 385, 393, 395, 404, 404, 408, 418, 421, 426, 440, 447, 447, 500, 509, 512, 526, 532, 532, 536, 537], "ζ = 1/2": [76, 76, 77, 77, 83, 83, 85, 85, 108, 108, 109, 109, 118, 118, 124, 124, 126, 126, 126, 126, 137, 137, 143, 143, 151, 151, 159, 159, 186, 186, 193, 193, 202, 202, 207, 207, 212, 212, 218, 218, 232, 232, 244, 244, 286, 286, 287, 287, 309, 309, 319, 319, 322, 322, 332, 332, 346, 346, 362, 362, 370, 370, 382, 382, 384, 384, 394, 394, 409, 409, 415, 415, 425, 425, 426, 426, 510, 510, 511, 511, 524, 524, 524, 524]}, "(0, 0, ζ)": {"ζ = 0": [0, 0, 0, 50, 61, 66, 67, 67, 67, 68, 73, 75, 75, 78, 83, 86, 90, 90, 94, 97, 100, 101, 111, 119, 127, 127, 143, 144, 153, 158, 166, 167, 169, 173, 182, 185, 203, 205, 224, 230, 240, 243, 257, 265, 267, 272, 273, 278, 281, 290, 304, 311, 315, 317, 323, 327, 337, 339, 346, 351, 355, 366, 368, 372, 383, 385, 386, 386, 402, 415, 418, 423, 452, 457, 469, 473, 528, 532, 539, 541, 566, 573, 576, 579], "ζ = 1/4*": [19, 19, 34, 47, 54, 60, 64, 69, 69, 73, 74, 77, 78, 80, 81, 85, 86, 90, 92, 95, 100, 102, 105, 115, 132, 133, 136, 142, 156, 159, 163, 167, 172, 173, 183, 185, 202, 204, 228, 231, 245, 245, 259, 261, 263, 273, 273, 274, 285, 290, 302, 312, 312, 315, 318, 334, 337, 338, 339, 351, 364, 366, 367, 372, 384, 385, 385, 386, 403, 412, 419, 422, 454, 457, 470, 472, 529, 531, 539, 541, 567, 573, 574, 579], "ζ = 1/2": [35, 35, 37, 37, 61, 61, 67, 67, 70, 70, 75, 75, 80, 80, 83, 83, 84, 84, 90, 90, 98, 98, 117, 117, 128, 128, 140, 140, 158, 158, 165, 165, 174, 174, 184, 184, 202, 202, 233, 233, 252, 252, 254, 254, 266, 266, 273, 273, 288, 288, 304, 304, 314, 314, 324, 324, 338, 338, 347, 347, 366, 366, 371, 371, 385, 385, 385, 385, 407, 407, 421, 421, 456, 456, 470, 470, 530, 530, 541, 541, 569, 569, 577, 577]}}, "density_of_states": {"bin_width_cm-1": 40, "percent_of_modes": [0, 8, 14, 12, 8, 6, 6, 8, 9, 11, 7, 2, 3, 5, 1]}, "mean_frequency_cm-1": 262, "mean_frequency_by_element_cm-1": {"Ba": 112, "Tb": 140, "O": 360}, "debye_temperature_of_the_mean_frequency_K": 503, "widest_gap_cm-1": 22, "branch_groups": [{"branches": 76, "range_cm-1": [0, 473], "kinetic_energy_percent": {"O": 53, "Tb": 31, "Ba": 16}}, {"branches": 8, "range_cm-1": [495, 579], "kinetic_energy_percent": {"O": 97}}], "zero_point_energy_meV_per_atom": 48.7, "vibrational_free_energy_meV_per_atom": {"50 K": 48, "100 K": 46, "200 K": 33, "298 K": 10, "600 K": -97, "1000 K": -298}, "vibrational_entropy_J_per_K_mol_atoms": {"50 K": 2.3, "100 K": 7.6, "200 K": 17.7, "298 K": 25.7, "600 K": 41.7, "1000 K": 54.1}, "isochoric_heat_capacity_J_per_K_mol_atoms": {"50 K": 4.8, "100 K": 10.9, "200 K": 18.3, "298 K": 21.3, "600 K": 23.9, "1000 K": 24.6}, "isochoric_specific_heat_at_298_K_J_per_g_K": 0.288, "mean_on_site_force_constant_N_per_m": {"Ba": 118, "Tb": 227, "O": 133}, "rms_displacement_along_one_axis_at_298_K_Å": {"Ba": 0.08, "Tb": 0.066, "O": 0.082}, "rms_displacement_along_one_axis_at_0_K_Å": {"Ba": 0.036, "Tb": 0.03, "O": 0.058}, "rms_displacement_by_axis_at_298_K_Å": {"Ba": {"a": 0.078, "b": 0.078, "c": 0.085}, "Tb": {"a": 0.069, "b": 0.062, "c": 0.067}, "O": {"a": 0.085, "b": 0.076, "c": 0.084}}}, "ground_state": {"method": "r²SCAN", "program": "our DFT code", "energy_above_hull_meV_per_atom": 0, "magnetic_order_without_4f_moments": "none"}, "notes_on_the_results": {"notes": ["The zone's boundary is listed only where a wave doubles the cell. The softest mode there has 58% of its kinetic energy on Tb and 32% on Ba, and moves the atoms mostly along b.", "The remaining notes are on the crystal's structure and ground state.", "Learned potentials relaxed some other structures of this formula and put them higher, and DFT didn't calculate them, so one may still be lower."]}, "run_times": {"this_property": ["Our DFT code, r²SCAN single point (28 atoms, 32 k-points): 32 s on 4 vCPUs (AMD EPYC).", "Our DFT code, r²SCAN single point, 114 runs: from 11 s (28 atoms, 32 k-points) to 76 s (56 atoms, 16 k-points) on 16 vCPUs (AMD EPYC), summing to 42 min.", "Our DFT code, r²SCAN DFPT permittivity and Born charges with their ground state (28 atoms, 24 k-points, 24-point k-mesh for the field's response in a reduced basis): 3.7 min on 16 vCPUs (AMD EPYC).", "phonopy, phonon spectrum and thermal properties from given force constants (28 atoms): 9 s on 4 vCPUs (Intel Xeon).", "phonopy, phonon density of states from given force constants (28 atoms): 2 s on 4 vCPUs (Intel Xeon).", "phonopy, phonon dispersion from given force constants (28 atoms): 2 s on 4 vCPUs (Intel Xeon).", "Together these used 12 vCPU-hours."]}}